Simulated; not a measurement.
{"formula": "BaMgAs2", "space_group": "Fmm2", "property": "lattice thermal conductivity", "of": {"temperature_K": 300}, "method": {"name": "harmonic phonons by finite displacements in r²SCAN+rVV10", "program": "Our DFT code for the forces and phonopy 4.13 for the interpolation, with our own scripts for the force constants and sums", "known_error": "In our tests of r²SCAN, 11 of 136 crystals with a measured structure had an imaginary mode, and in 7 crystals whose lowest mode was at 20i to 73i cm⁻¹, VASP's lay within 9 cm⁻¹ of it."}, "notes": ["The electrons are smeared by 0.15 eV, which weakens any anomaly that comes from the Fermi surface.", "In a metal an imaginary mode can depend on the functional: in our test on a compound without moments, one of about 70i cm⁻¹ in r²SCAN was a real 75 in PBEsol.", "The k-points can move a metal's low modes far: in our tests a denser mesh raised one by half in one metal, and made a large imaginary one real in another.", "Wavevectors q are in the reciprocal axes of the conventional cell."], "caution": "Some of these results are doubtful; see the notes after them.", "structure": {"cell": {"a": 6.14, "b": 23.545, "c": 5.978}, "sites": [["Ba", "8c", 0, 0.1093, 0], ["Mg", "8b", 0.25, 0.25, 0.2486], ["As", "8c", 0, 0.1831, 0.4985], ["As", "8d", 0.2015, 0, 0.2871]], "relaxed_in": "r²SCAN+rVV10", "starting_structure": "a calculated one from the Alexandria database"}, "values": {"conductivity_W_per_m_K": null}, "ground_state": {"method": "r²SCAN+rVV10", "program": "our DFT code", "energy_above_hull_meV_per_atom": 43, "magnetic_order": "none"}, "notes_on_the_results": {"notes": ["No conductivity was calculated, since the Boltzmann equation needs every phonon to be real.", "The imaginary modes weren't calculated again with more k-points, although too few can make one where the bands are steep.", "There are imaginary modes at 4 of the 5 wavevectors that were calculated. The lowest calculated mode is 118i cm⁻¹ at the zone-boundary point q = (1, 0, 0). It has 97% of its kinetic energy on As, and moves the atoms mostly along c. As moves furthest. So the crystal, as calculated, would distort at 0 K, unless zero-point motion prevents it. Heat can make such a structure stable, which harmonic phonons can't show.", "The remaining notes are on the crystal's structure and ground state.", "The ground state's bands, in r²SCAN+rVV10, touch or overlap only slightly, and that functional can close a real gap."]}, "run_times": {"this_property": ["Our DFT code, r²SCAN+rVV10 single point, 63 runs: from 14 s (8 atoms, 512 k-points) to 76 s (16 atoms, 256 k-points) on 16 vCPUs (AMD EPYC), summing to 45 min.", "phonopy, phonon spectrum and thermal properties from given force constants (8 atoms): 1 s on 4 vCPUs (AMD EPYC).", "phonopy, phonon density of states from given force constants (8 atoms): 1 s on 4 vCPUs (AMD EPYC).", "Together these used 12 vCPU-hours."]}}